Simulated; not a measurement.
{"material": "amorphous SiO₂/largely crystalline HfO₂ with an oxide layer of 50% Ta and 50% Zr, at 10.9×10¹⁴ cations/cm²", "family": "thinner and thicker dipole layers between amorphous silica and largely crystalline hafnia", "design": {"dopant": "Ta", "codopant": "Zr", "share": 50, "cations": 12}, "added_cations_1e14_per_cm2": {"Ta": 5.44, "Zr": 5.44}, "method": "Learned potentials made this structure. NEP89 quenched the two films, and PET-MAD relaxed them, and then, with every mass set to 25 u, melted the middle of the stack at 5000 K, held it at 3200 K for 4.5 ps, cooled it to 1400 K in 9 ps and then to 100 K, and relaxed it. r²SCAN at 500 eV (PAW, Γ point, dipole correction) then relaxed it for up to 12 steps, towards 0.12 eV/Å. Atoms tagged 0 stayed where the potentials put them, and those tagged 2 moved as one body. The undoped stacks' and crystalline oxides' values were calculated beforehand in the DFT code, with the same PAW files. A threshold shift is the vacuum step of a blank, which is the same stack with a layer of HfO₂, less this stack's. The blank's layer has as many cations as this one. What HSE06 adds to the blank is taken from a blank with eight. No cell was tested for whether bonds still join the silica to the hafnia.", "check_against_measurements": "At this dose the method failed its check. With La, Al and Y, mean shifts from the blank were 0.37 V off, where predicting no shift gives 0.29, though the three came out in the measured order. From the stack with no layer, which wasn't the check's zero, they were 0.20 V off. The measured values were interpolated or scaled from other doses, and the other elements and quantities are unchecked at this one. Measured with Ta alone, in other stacks: about +0.1 V from a cap of unknown dose (Sato et al., VLSI Symposium 2008). No measured shift was compared for Zr.", "limits": "There is no silicon channel, gate metal or fixed charge, and the layer was put at the interface by hand. The potentials have no explicit long-range electrostatics. PET-MAD's energies favour large dipoles more than r²SCAN's do, so it probably exaggerates differences between layers. The slab's free faces can set its gap. The melt's height is fixed by an assumed volume for each oxide, which the added thickness mostly repeats.", "note": "This is one small glass. Its step scatters from glass to glass by 0.6 to 1.2 V, depending on the layer, so only the mean of many is a prediction. A state's shares are as the DFT code divides it among the atoms, and another division would give other shares.", "zero_of_the_shifts": "The blank only adds HfO₂ to HfO₂, which should shift nothing, yet its vacuum step lies 0.41 ± 0.05 V from that of the stack with no layer, for an unknown cause. So the zero of these shifts is unsure by about that much, and those from the blank were mostly more negative than the measured ones. This layer's mean shift is negative from the blank and positive from the stack with no layer, so the calculation doesn't show which way it moves a threshold.", "threshold_shift_of_all_cells_V": {"mean": -0.177, "standard_error": 0.065, "cells": 128, "mean_from_the_stack_with_no_layer": 0.232}, "r2SCAN": {"vacuum_step_hafnia_less_silica_eV": -0.741, "slab_gap_eV": 3.498, "highest_filled_state_shares": {"O": 0.95, "Si": 0.0, "Hf": 0.05, "Ta": 0.0, "Zr": 0.0}, "lowest_empty_state_shares": {"O": 0.32, "Si": 0.01, "Hf": 0.09, "Ta": 0.58, "Zr": 0.0}, "threshold_shift_V": -1.346, "largest_force_left_eV_per_angstrom": 0.16, "dopants": {"Ta": {"effective_coordination_number": 5.33, "oxygen_bond_angstrom": 1.968, "share_of_its_oxygens_on_Si": 0.17, "share_of_its_oxygens_on_Hf": 0.6}, "Zr": {"effective_coordination_number": 5.34, "oxygen_bond_angstrom": 2.077, "share_of_its_oxygens_on_Si": 0.3, "share_of_its_oxygens_on_Hf": 0.44}}, "Si_O_Si_bridges": 41, "oxygens_on_one_Si": 14, "O_O_bonds": 0}, "structure_from_the_learned_potentials": {"cell_angstrom": [10.5, 10.5, 31.0], "elements": "O O Si O Si O O O O O Si Si O O O O O O O Si O O Si O O O O O Si O O O O Si O Si O Si O O Si O O O Si O O O Si O Si Si Si Si Si O O O O O O O O O Si Si Si Si O Si O Si O O O Hf O O O O O O O Hf Hf O O O O O Hf Hf O O O O O O Hf Hf O O Hf O Hf O O Hf Hf O Hf Hf O O Hf O Hf O O Hf O O O O O O Hf O Hf O O Hf O O O Hf O Hf Hf O O Hf Hf O O Ta O O O O O O O Ta Zr O O Zr Ta O O Ta O O O Ta Zr Zr O O Zr O O O Ta Zr O O O O O O O", "tags": "111011001000011111000100110010101011101010011011010000000011000001111111212212121112222111212211112111111221122112221222212122221122111211222112111111111111111111111111111111111111111", "positions_angstrom": [[0.876, 5.931, 12.751], [10.446, 4.134, 9.611], [1.057, 0.681, 9.122], [2.556, 7.418, 8.709], [0.115, 2.909, 10.71], [10.059, 0.038, 19.889], [2.048, 0.667, 7.882], [3.734, 3.728, 5.949], [1.26, 9.695, 9.76], [0.396, 8.59, 7.665], [4.088, 7.032, 8.359], [5.14, 9.681, 6.83], [4.251, 5.845, 7.271], [2.89, 3.815, 13.067], [8.138, 8.148, 18.448], [5.613, 2.35, 12.068], [0.717, 7.305, 10.341], [10.208, 4.418, 17.1], [7.866, 5.01, 7.56], [4.957, 4.532, 6.633], [5.914, 10.472, 8.031], [8.045, 0.024, 9.559], [1.022, 4.642, 8.522], [4.654, 8.32, 7.569], [1.276, 1.86, 10.222], [6.263, 8.789, 10.085], [7.579, 8.41, 7.86], [7.849, 2.363, 8.299], [7.028, 9.397, 18.579], [9.134, 9.117, 5.788], [0.915, 4.284, 14.753], [1.551, 3.405, 7.611], [6.968, 3.958, 9.992], [1.189, 8.236, 9.013], [7.214, 8.591, 14.838], [6.962, 5.98, 13.136], [4.556, 8.983, 12.144], [7.139, 3.821, 8.379], [3.02, 6.336, 11.526], [9.204, 5.132, 5.417], [1.61, 7.059, 11.708], [6.347, 9.361, 5.754], [3.873, 10.435, 6.157], [2.378, 4.96, 9.423], [6.064, 8.644, 11.679], [7.524, 7.031, 5.673], [4.512, 4.199, 10.86], [10.107, 0.977, 8.45], [2.306, 0.413, 6.299], [0.404, 3.457, 12.19], [7.704, 5.474, 6.011], [7.001, 9.549, 8.855], [0.225, 5.644, 5.804], [2.143, 3.384, 6.069], [7.676, 8.526, 6.235], [5.615, 3.677, 7.85], [6.231, 4.824, 5.605], [2.024, 1.841, 5.565], [4.722, 6.43, 9.682], [9.199, 2.117, 10.635], [0.423, 7.21, 5.348], [0.58, 5.734, 7.398], [1.295, 9.807, 5.633], [1.266, 4.502, 5.24], [0.193, 8.676, 6.073], [3.632, 5.405, 10.365], [6.007, 3.714, 11.292], [8.758, 1.417, 9.228], [6.784, 4.588, 12.402], [8.02, 9.535, 13.747], [7.138, 9.649, 12.416], [1.38, 4.3, 13.187], [9.055, 6.916, 23.926], [3.85, 0.248, 22.218], [7.305, 9.669, 25.699], [5.558, 8.38, 25.319], [7.45, 4.982, 17.089], [2.06, 4.396, 23.736], [9.93, 2.563, 21.302], [3.809, 1.986, 25.758], [0.176, 5.462, 22.037], [5.89, 8.481, 19.387], [4.995, 0.466, 19.912], [9.062, 3.137, 25.324], [0.307, 0.552, 24.225], [5.563, 4.388, 23.739], [0.311, 1.986, 25.753], [4.813, 3.252, 20.426], [7.362, 0.586, 22.019], [7.15, 3.288, 21.602], [9.056, 8.381, 25.318], [7.586, 7.109, 20.397], [3.803, 9.67, 25.694], [7.307, 7.228, 25.746], [2.744, 2.248, 15.307], [7.075, 2.917, 18.819], [7.579, 10.462, 19.703], [3.817, 5.573, 22.124], [7.307, 5.797, 24.219], [6.485, 1.858, 20.35], [5.914, 6.0, 19.989], [1.338, 7.371, 15.424], [5.594, 4.712, 21.56], [1.515, 7.738, 21.101], [2.23, 9.506, 21.658], [3.804, 7.23, 25.745], [3.807, 4.426, 25.691], [0.652, 1.89, 19.919], [10.183, 8.897, 18.672], [0.303, 9.672, 25.69], [3.806, 5.799, 24.219], [4.654, 6.777, 18.42], [0.345, 7.022, 18.516], [7.311, 1.984, 25.76], [3.808, 0.552, 24.232], [0.309, 4.427, 25.687], [0.923, 6.083, 16.97], [5.561, 9.639, 23.741], [2.058, 6.919, 23.921], [5.562, 3.134, 25.326], [2.06, 1.666, 23.937], [3.93, 8.38, 21.253], [5.557, 6.913, 23.929], [3.179, 5.775, 19.538], [2.055, 9.642, 23.736], [9.06, 4.391, 23.736], [2.06, 3.138, 25.322], [5.56, 1.663, 23.944], [5.384, 9.564, 21.506], [7.455, 5.778, 22.027], [9.058, 1.667, 23.94], [7.309, 0.549, 24.232], [8.781, 5.057, 19.72], [1.939, 9.948, 14.875], [7.225, 8.547, 21.709], [2.056, 8.382, 25.315], [1.756, 3.721, 20.232], [3.46, 0.616, 18.549], [0.306, 5.801, 24.214], [7.312, 4.425, 25.694], [9.051, 9.642, 23.739], [9.07, 4.25, 21.679], [2.019, 5.84, 21.22], [0.308, 7.231, 25.741], [2.946, 7.189, 17.36], [2.434, 8.794, 16.286], [3.984, 9.795, 17.142], [2.184, 0.43, 20.132], [6.222, 5.92, 14.577], [5.842, 7.54, 16.886], [9.748, 2.341, 18.545], [8.117, 0.46, 14.547], [1.959, 2.084, 18.1], [8.958, 9.937, 21.464], [3.301, 3.823, 18.878], [1.472, 9.554, 17.768], [8.506, 6.274, 13.609], [7.425, 6.668, 15.939], [8.871, 0.983, 16.19], [6.685, 10.236, 17.232], [9.517, 6.824, 15.973], [3.193, 9.66, 13.36], [0.0, 1.717, 15.772], [9.383, 10.003, 17.153], [2.929, 0.825, 12.674], [8.728, 3.9, 18.181], [10.218, 7.22, 14.11], [4.215, 2.253, 13.552], [4.488, 2.255, 17.915], [0.231, 10.452, 22.163], [5.492, 9.44, 15.688], [2.237, 4.488, 17.163], [3.931, 8.389, 14.927], [6.44, 7.146, 12.153], [1.413, 2.968, 16.209], [5.904, 3.368, 16.866], [9.504, 8.958, 13.561], [9.396, 8.262, 20.643], [5.359, 2.958, 15.088], [4.833, 4.9, 17.722], [7.902, 2.534, 16.573], [4.755, 0.24, 14.345], [1.75, 8.361, 12.65]]}, "structure_after_r2SCAN": {"cell_angstrom": [10.5, 10.5, 31.0], "elements": "O O Si O Si O O O O O Si Si O O O O O O O Si O O Si O O O O O Si O O O O Si O Si O Si O O Si O O O Si O O O Si O Si Si Si Si Si O O O O O O O O O Si Si Si Si O Si O Si O O O Hf O O O O O O O Hf Hf O O O O O Hf Hf O O O O O O Hf Hf O O Hf O Hf O O Hf Hf O Hf Hf O O Hf O Hf O O Hf O O O O O O Hf O Hf O O Hf O O O Hf O Hf Hf O O Hf Hf O O Ta O O O O O O O Ta Zr O O Zr Ta O O Ta O O O Ta Zr Zr O O Zr O O O Ta Zr O O O O O O O", "tags": "111011001000011111000100110010101011101010011011010000000011000001111111212212121112222111212211112111111221122112221222212122221122111211222112111111111111111111111111111111111111111", "positions_angstrom": [[0.744, 6.028, 12.656], [10.403, 4.124, 9.559], [1.051, 0.686, 9.119], [2.556, 7.418, 8.709], [0.055, 2.92, 10.679], [9.551, 0.172, 19.75], [2.048, 0.667, 7.882], [3.734, 3.728, 5.949], [1.268, 9.699, 9.759], [0.396, 8.59, 7.665], [4.088, 7.032, 8.359], [5.14, 9.681, 6.83], [4.251, 5.845, 7.271], [2.673, 4.011, 13.033], [7.685, 8.304, 18.312], [5.524, 2.424, 12.094], [0.644, 7.302, 10.272], [9.726, 4.545, 17.086], [7.866, 5.01, 7.56], [4.957, 4.532, 6.633], [5.914, 10.472, 8.031], [8.064, 0.001, 9.548], [1.022, 4.642, 8.522], [4.654, 8.32, 7.569], [1.235, 1.882, 10.207], [6.198, 8.859, 10.09], [7.579, 8.41, 7.86], [7.849, 2.363, 8.299], [6.596, 9.575, 18.488], [9.134, 9.117, 5.788], [0.572, 4.444, 14.663], [1.551, 3.405, 7.611], [6.912, 3.96, 9.989], [1.189, 8.236, 9.013], [6.923, 8.753, 14.857], [6.924, 6.171, 12.967], [4.296, 9.181, 12.012], [7.139, 3.821, 8.379], [2.959, 6.46, 11.502], [9.204, 5.132, 5.417], [1.515, 7.113, 11.654], [6.347, 9.361, 5.754], [3.873, 10.435, 6.157], [2.329, 4.982, 9.458], [5.833, 8.795, 11.664], [7.524, 7.031, 5.673], [4.416, 4.227, 10.883], [10.103, 0.97, 8.432], [2.306, 0.413, 6.299], [0.254, 3.515, 12.146], [7.704, 5.474, 6.011], [7.001, 9.549, 8.855], [0.225, 5.644, 5.804], [2.143, 3.384, 6.069], [7.676, 8.526, 6.235], [5.615, 3.677, 7.85], [6.231, 4.824, 5.605], [2.024, 1.841, 5.565], [4.7, 6.432, 9.691], [9.158, 2.105, 10.615], [0.423, 7.21, 5.348], [0.58, 5.734, 7.398], [1.295, 9.807, 5.633], [1.266, 4.502, 5.24], [0.193, 8.676, 6.073], [3.574, 5.464, 10.394], [5.933, 3.767, 11.287], [8.753, 1.401, 9.212], [6.639, 4.737, 12.348], [7.708, 9.792, 13.827], [6.84, 9.811, 12.47], [1.145, 4.442, 13.131], [8.397, 7.182, 23.758], [3.217, 0.506, 22.042], [6.648, 9.935, 25.532], [4.9, 8.646, 25.152], [6.966, 5.188, 17.13], [1.402, 4.662, 23.568], [9.144, 2.846, 20.8], [3.151, 2.252, 25.591], [-0.416, 5.735, 21.814], [5.417, 8.672, 19.259], [4.438, 0.624, 19.775], [8.404, 3.404, 25.156], [-0.351, 0.818, 24.058], [4.905, 4.654, 23.572], [-0.347, 2.252, 25.585], [4.195, 3.453, 20.314], [6.699, 0.818, 21.879], [6.504, 3.552, 21.499], [8.398, 8.647, 25.15], [6.978, 7.321, 20.292], [3.145, 9.936, 25.526], [6.649, 7.495, 25.579], [2.349, 2.308, 15.136], [6.572, 3.051, 18.764], [7.096, 10.645, 19.624], [3.12, 5.847, 21.931], [6.649, 6.063, 24.052], [5.87, 2.081, 20.284], [5.296, 6.213, 19.876], [0.962, 7.564, 15.261], [4.925, 4.944, 21.425], [0.84, 8.159, 20.573], [1.59, 9.833, 21.492], [3.146, 7.497, 25.578], [3.149, 4.692, 25.524], [0.037, 2.051, 19.633], [9.872, 8.968, 18.669], [-0.355, 9.938, 25.523], [3.148, 6.066, 24.052], [4.168, 6.919, 18.23], [-0.157, 7.083, 18.246], [6.653, 2.25, 25.593], [3.15, 0.818, 24.064], [-0.349, 4.693, 25.52], [0.492, 6.171, 16.701], [4.903, 9.905, 23.574], [1.4, 7.185, 23.754], [4.904, 3.401, 25.159], [1.402, 1.933, 23.77], [3.249, 8.606, 21.171], [4.899, 7.179, 23.762], [2.594, 5.97, 19.339], [1.397, 9.908, 23.568], [8.402, 4.658, 23.569], [1.402, 3.404, 25.154], [4.902, 1.929, 23.777], [4.748, 9.758, 21.386], [6.815, 6.017, 21.893], [8.4, 1.933, 23.772], [6.651, 0.816, 24.065], [8.16, 5.31, 19.59], [1.6, 10.092, 14.709], [6.599, 8.77, 21.61], [1.398, 8.649, 25.148], [1.108, 3.897, 19.966], [2.915, 0.751, 18.394], [-0.352, 6.068, 24.046], [6.654, 4.691, 25.527], [8.393, 9.908, 23.572], [8.431, 4.508, 21.496], [1.387, 6.229, 20.932], [-0.35, 7.497, 25.574], [2.498, 7.299, 17.15], [2.066, 8.947, 16.138], [3.605, 9.988, 16.993], [1.622, 0.726, 19.988], [6.455, 6.069, 14.517], [5.383, 7.733, 16.772], [9.142, 2.254, 18.139], [7.663, 0.661, 14.707], [1.403, 2.207, 17.898], [8.321, 10.151, 21.31], [2.724, 3.989, 18.744], [1.193, 9.698, 17.728], [8.486, 6.581, 12.914], [7.159, 6.93, 16.07], [8.502, 1.209, 16.363], [6.318, 10.452, 17.162], [9.154, 6.858, 15.602], [2.921, 9.845, 13.239], [-0.449, 1.859, 15.586], [9.102, 10.114, 17.115], [2.659, 0.997, 12.528], [8.208, 4.05, 18.08], [9.96, 7.516, 13.82], [3.96, 2.414, 13.423], [3.94, 2.412, 17.799], [-0.408, 10.783, 22.01], [5.159, 9.617, 15.61], [1.788, 4.593, 16.974], [3.593, 8.566, 14.822], [6.07, 7.289, 12.183], [1.016, 3.024, 16.022], [5.422, 3.508, 16.806], [9.222, 9.313, 13.611], [8.775, 8.453, 20.574], [4.923, 3.183, 15.002], [4.34, 5.053, 17.61], [7.393, 2.803, 16.468], [4.42, 0.408, 14.242], [1.501, 8.452, 12.552]]}, "run_times": ["melt and quench of 2 cells with the learned potential PET-MAD, 64 runs (183 atoms): 2,191 to 5,471 s each on 4 vCPUs (AMD EPYC, Intel Xeon).", "r²SCAN relaxation, 128 runs (183 atoms): 156 to 1,100 s each on 16 vCPUs (AMD EPYC, Intel Xeon).", "HSE06 single point, 4 runs (183 atoms): 549 to 808 s each on 16 vCPUs (AMD EPYC)."]}